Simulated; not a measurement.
{"formula": "Ca2AlGeP", "space_group": "P2_1/m", "property": "phonon spectrum", "method": {"name": "harmonic phonons by finite displacements in r²SCAN", "program": "The DFT code for the forces and phonopy 4.13 for the interpolation, with our own scripts for the force constants and sums", "known_error": "In our tests of r²SCAN on insulators without moments, the highest optical frequency at Γ, without any longitudinal shift, was typically 1.3% from the measured one (91 crystals) and the entropy at 298 K 1.2% (62), with nine in ten within about 6 and 4%, but one soft polar mode was 30% too low."}, "notes": ["The force constants are from frozen waves at 8 distinct wavevectors, on a superlattice that is at least 8 Å across. The softest waves were calculated again with more k-points.", "On a superlattice under 10 Å across the displacements may be off by 5% or more, since it has few of the long waves on which they rest.", "The sums over the modes are given whether or not the crystal survives to each temperature, and leave out anharmonicity and thermal expansion.", "An instability between the calculated wavevectors could be missed, as could a weak one to a uniform strain.", "The Debye temperature is that of a Debye spectrum with the same mean frequency, and can lie far from the usual one, which rests on the sound waves.", "The dispersion's lines are in the reciprocal axes of the conventional cell, and run from Γ up to the wave that doubles the primitive cell. A point with * is interpolated, which is least sure for the lowest branches, and can make a real mode imaginary. On a superlattice under 10 Å across, a low mode with * can be off by half or more, as one was in our test of HfVGe. Without the LO–TO splitting, its longitudinal modes may be too low at ζ = 0, and any interpolated point is less sure.", "Wavevectors q are in the reciprocal axes of the conventional cell."], "caution": "Some of these results are doubtful; see the notes after them.", "values": {"has_imaginary_modes": false, "highest_frequency_cm-1": 397, "optical_frequencies_at_gamma_cm-1": [66, 86, 101, 107, 111, 122, 136, 139, 155, 165, 170, 170, 186, 190, 197, 206, 208, 249, 258, 260, 261, 293, 296, 300, 314, 369, 378], "frequencies_at_zone_boundary_cm-1": {"q = (1/2, 0, 1/2)": [41, 61, 82, 87, 93, 100, 108, 111, 122, 124, 136, 145, 155, 165, 175, 179, 182, 201, 230, 234, 241, 259, 260, 274, 294, 294, 300, 336, 360, 397], "q = (1/2, 0, 0)": [51, 64, 66, 81, 85, 99, 108, 113, 121, 125, 132, 140, 161, 161, 167, 169, 187, 210, 228, 246, 258, 259, 262, 262, 295, 295, 300, 334, 366, 380], "q = (0, 0, 1/2)": [53, 58, 65, 66, 82, 91, 98, 119, 124, 125, 137, 148, 166, 170, 175, 187, 189, 202, 210, 213, 239, 258, 261, 278, 288, 293, 300, 347, 370, 392], "q = (1/2, 1/2, 0)": [74, 74, 88, 88, 101, 101, 125, 125, 136, 136, 156, 156, 163, 163, 191, 191, 199, 199, 216, 216, 249, 249, 276, 276, 288, 288, 338, 338, 352, 352], "q = (1/2, 1/2, 1/2)": [80, 80, 86, 86, 105, 105, 125, 125, 143, 143, 157, 157, 160, 160, 188, 188, 202, 202, 215, 215, 243, 243, 279, 279, 285, 285, 335, 335, 352, 352], "q = (0, 1/2, 0)": [85, 85, 103, 103, 124, 124, 131, 131, 137, 137, 155, 155, 162, 162, 178, 178, 183, 183, 200, 200, 246, 246, 281, 281, 288, 288, 334, 334, 352, 352], "q = (0, 1/2, 1/2)": [86, 86, 103, 103, 118, 118, 136, 136, 144, 144, 147, 147, 164, 164, 172, 172, 196, 196, 202, 202, 242, 242, 277, 277, 288, 288, 334, 334, 351, 351]}, "dispersion_cm-1": {"(ζ, 0, 0)": {"ζ = 0": [0, 0, 0, 66, 86, 101, 107, 111, 122, 136, 139, 155, 165, 170, 170, 186, 190, 197, 206, 208, 249, 258, 260, 261, 293, 296, 300, 314, 369, 378], "ζ = 1/4*": [37, 39, 57, 69, 89, 93, 108, 113, 121, 126, 133, 147, 166, 168, 170, 174, 187, 203, 221, 231, 249, 258, 261, 265, 294, 295, 300, 324, 367, 380], "ζ = 1/2": [51, 64, 66, 81, 85, 99, 108, 113, 121, 125, 132, 140, 161, 161, 167, 169, 187, 210, 228, 246, 258, 259, 262, 262, 295, 295, 300, 334, 366, 380]}, "(0, ζ, 0)": {"ζ = 0": [0, 0, 0, 66, 86, 101, 107, 111, 122, 136, 139, 155, 165, 170, 170, 186, 190, 197, 206, 208, 249, 258, 260, 261, 293, 296, 300, 314, 369, 378], "ζ = 1/4*": [62, 70, 73, 86, 101, 109, 121, 126, 139, 146, 153, 155, 157, 166, 167, 179, 188, 195, 196, 205, 245, 252, 268, 277, 281, 298, 319, 324, 357, 367], "ζ = 1/2": [85, 85, 103, 103, 124, 124, 131, 131, 137, 137, 155, 155, 162, 162, 178, 178, 183, 183, 200, 200, 246, 246, 281, 281, 288, 288, 334, 334, 352, 352]}, "(0, 0, ζ)": {"ζ = 0": [0, 0, 0, 66, 86, 101, 107, 111, 122, 136, 139, 155, 165, 170, 170, 186, 190, 197, 206, 208, 249, 258, 260, 261, 293, 296, 300, 314, 369, 378], "ζ = 1/4*": [32, 33, 55, 67, 87, 88, 101, 117, 123, 131, 139, 152, 166, 170, 174, 183, 194, 198, 205, 213, 241, 258, 261, 271, 291, 293, 300, 333, 367, 386], "ζ = 1/2": [53, 58, 65, 66, 82, 91, 98, 119, 124, 125, 137, 148, 166, 170, 175, 187, 189, 202, 210, 213, 239, 258, 261, 278, 288, 293, 300, 347, 370, 392]}}, "density_of_states": {"bin_width_cm-1": 20, "percent_of_modes": [0, 1, 2, 5, 8, 7, 10, 8, 10, 8, 6, 3, 5, 7, 6, 3, 5, 3, 3, 1]}, "mean_frequency_cm-1": 194, "mean_frequency_by_element_cm-1": {"Ca": 162, "Al": 274, "Ge": 144, "P": 225}, "debye_temperature_of_the_mean_frequency_K": 371, "widest_gap_cm-1": 0, "zero_point_energy_meV_per_atom": 36.0, "vibrational_free_energy_meV_per_atom": {"50 K": 36, "100 K": 32, "200 K": 16, "298 K": -11, "600 K": -136, "1000 K": -360}, "vibrational_entropy_J_per_K_mol_atoms": {"50 K": 2.7, "100 K": 9.5, "200 K": 21.9, "298 K": 30.7, "600 K": 47.3, "1000 K": 59.9}, "isochoric_heat_capacity_J_per_K_mol_atoms": {"50 K": 5.9, "100 K": 14.1, "200 K": 20.9, "298 K": 22.9, "600 K": 24.4, "1000 K": 24.8}, "isochoric_specific_heat_at_298_K_J_per_g_K": 0.544, "mean_on_site_force_constant_N_per_m": {"Ca": 72, "Al": 132, "Ge": 106, "P": 106}, "rms_displacement_along_one_axis_at_298_K_Å": {"Ca": 0.118, "Al": 0.102, "Ge": 0.1, "P": 0.11}, "rms_displacement_along_one_axis_at_0_K_Å": {"Ca": 0.056, "Al": 0.054, "Ge": 0.044, "P": 0.056}, "rms_displacement_by_axis_at_298_K_Å": {"Ca": {"a": 0.14, "b": 0.105, "c": 0.105}, "Al": {"a": 0.1, "b": 0.1, "c": 0.105}, "Ge": {"a": 0.102, "b": 0.097, "c": 0.1}, "P": {"a": 0.14, "b": 0.095, "c": 0.092}}}, "structure": {"cell": {"a": 6.63, "b": 4.219, "c": 8.521, "beta": 94.52}, "sites": [["Ca", "2e", 0.1444, 0.25, 0.3533], ["Ca", "2e", 0.2387, 0.25, 0.915], ["Al", "2e", 0.5215, 0.25, 0.636], ["Ge", "2e", 0.699, 0.25, 0.3742], ["P", "2e", 0.7692, 0.25, 0.8594]], "relaxed_in": "r²SCAN", "starting_structure": "a calculated one from the Alexandria database"}, "ground_state": {"method": "r²SCAN", "program": "dft", "energy_above_hull_meV_per_atom": 36, "magnetic_order": "none"}, "notes_on_the_results": {"notes": ["With so small a gap the electrons are smeared by 0.15 eV, as a metal's are, which can put some of them across it.", "The band gap in r²SCAN is too small for Born charges, so the LO–TO splitting is left out near Γ, and the top of each band of modes may be too low. So may the highest frequency, and any gap between the bands may be too wide or not be real.", "The zone's boundary is listed only where a wave doubles the cell. The softest mode there has 40% of its kinetic energy on Ca, 25% on Ge, 21% on P and 15% on Al. Ca moves furthest.", "The spectrum has no gap wider than 6 cm⁻¹.", "The remaining notes are on the crystal's structure and ground state.", "In r²SCAN, a gap as narrow as this crystal's is often half the real one, or less."]}, "run_times": {"this_property": ["r²SCAN single point, 94 runs: from 11 s (10 atoms, 288 k-points) to 91 s (20 atoms, 320 k-points) on 16 vCPUs (AMD EPYC), summing to 56 min.", "phonopy, phonon spectrum and thermal properties from given force constants (10 atoms): 2 s on 4 vCPUs (AMD EPYC).", "phonopy, phonon density of states from given force constants (10 atoms): 2 s on 4 vCPUs (AMD EPYC).", "phonopy, phonon dispersion from given force constants (10 atoms): 2 s on 4 vCPUs (AMD EPYC).", "Together these used 15 vCPU-hours."]}}